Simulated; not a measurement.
{"formula": "C10H9N3", "space_group": "P-1", "property": "orbital make-up of the electronic states", "method": {"name": "r²SCAN+rVV10, with Löwdin's projections of the states", "program": "our DFT code", "known_error": "In our tests on 61 crystals, our DFT code and VASP agreed within 0.05 eV on a centre and 1 point on a share nine times in ten, but another choice of orbitals often changes a share by 10 to 60% of itself, and typically moves a centre by 0.1 eV, or by 0.3 for an early metal's d and 0.7 for a metal's p."}, "notes": ["Our DFT code projects the states on free atoms' orbitals, made orthogonal by Löwdin's method, and our own script averages over energy, so counts and shares are approximate.", "A shell's centre is the mean energy of the middle 80% of its filled states, over all its element's atoms, and its marks are the means around their 10% and 90% points. Its count includes its share of the bonds, so a formally empty shell has one too.", "What a shell has below the lowest energy that is counted, as in the 2s bands of N, O and F, is left out, so its count can be short.", "Energies are from the valence-band top, and states are counted down to −12 eV. A shell may have gaps between its marks, so its centre is a mean and needn't be a level. Weight in a distant band can pull a mark far out, and the centre too.", "The shares of the highest filled and the lowest empty state are means over any states that are degenerate with them. Those within 0.3 eV can differ, since a flatter band nearby can outweigh that state.", "The rest of the states lies in shells that aren't named, such as most elements' outer s, or in no orbital, as between the atoms.", "The remaining notes are on the crystal's structure and ground state.", "In a crystal of molecules, the gap in r²SCAN+rVV10 was typically 35 to 45% narrower than by G₀W₀ in our tests."], "structure": {"cell": {"a": 7.888, "b": 7.828, "c": 8.062, "alpha": 82.54, "beta": 62.74, "gamma": 73.92}, "sites": [["C", "2i", 0.063, 0.1936, 0.3406], ["C", "2i", 0.0649, 0.9294, 0.2079], ["C", "2i", 0.0846, 0.637, 0.106], ["C", "2i", 0.1422, 0.7425, 0.5974], ["C", "2i", 0.1437, 1.0045, 0.7271], ["C", "2i", 0.1617, 0.036, 0.2467], ["C", "2i", 0.2423, 0.5803, 0.4992], ["C", "2i", 0.243, 0.8428, 0.6318], ["C", "2i", 0.2638, 0.0879, 0.7597], ["C", "2i", 0.3853, 0.735, 0.0208], ["H", "2i", 0.0441, 0.3711, 0.7631], ["H", "2i", 0.0427, 0.6586, -0.0085], ["H", "2i", 0.143, 0.2684, 0.3702], ["H", "2i", 0.1937, 0.5104, 0.0843], ["H", "2i", 0.3172, 0.9873, 0.2083], ["H", "2i", 0.4002, 0.7953, 0.586], ["H", "2i", 0.4355, 0.8549, 0.9611], ["H", "2i", 0.4485, 0.6754, 0.1167], ["H", "2i", 0.4375, 0.6436, 0.9071], ["N", "2i", 0.171, 0.7755, 0.1141], ["N", "2i", 0.3181, 0.4461, 0.4198], ["N", "2i", 0.3725, 0.1445, 0.7829]], "relaxed_in": "r²SCAN+rVV10", "starting_structure": "a measured one from the Crystallography Open Database"}, "values": {"filled_shells": {"C 2p": {"electrons_per_atom": 2.7, "centre_eV": -5.59, "lower_mark_eV": -9.9, "upper_mark_eV": -2.3}, "H 1s": {"electrons_per_atom": 0.7, "centre_eV": -5.95, "lower_mark_eV": -9.8, "upper_mark_eV": -3.5}, "N 2p": {"electrons_per_atom": 3.4, "centre_eV": -4.1, "lower_mark_eV": -7.2, "upper_mark_eV": -1.3}}, "shares_within_0.3_eV_of_the_valence_band_top_percent": {"N 2p": 49, "C 2p": 41, "H 1s": 8, "the rest": 1}, "shares_within_0.3_eV_of_the_conduction_band_bottom_percent": {"C 2p": 77, "N 2p": 17, "H 1s": 1, "the rest": 5}, "shares_of_the_highest_filled_state_percent": {"N 2p": 46, "C 2p": 45, "H 1s": 7, "the rest": 1}, "shares_of_the_lowest_empty_state_percent": {"C 2p": 83, "N 2p": 12, "H 1s": 1, "the rest": 5}}, "ground_state": {"method": "r²SCAN+rVV10", "program": "our DFT code", "energy_above_hull_meV_per_atom": 256, "magnetic_order": "none"}, "notes_on_the_results": {"notes": ["The remaining notes are on the crystal's structure and ground state.", "Its volume ends 7% smaller than in the measured structure from which it began. The calculation leaves out thermal and zero-point expansion."]}, "run_times": {"this_property": ["Our DFT code, r²SCAN+rVV10 single point with density of states (44 atoms, 4×4×4 k-mesh, 8×8×8 k-mesh for the density of states): 82 s on 16 vCPUs (AMD EPYC)."]}}